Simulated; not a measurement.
{"material": "amorphous SiO₂/largely crystalline HfO₂ with an oxide layer of 50% Al and 50% Ga", "family": "dipole layers between amorphous silica and largely crystalline hafnia", "design": {"dopant": "Ga", "codopant": "Al", "share": 50}, "added_cations_1e14_per_cm2": {"Al": 3.63, "Ga": 3.63}, "method": "Learned potentials made this structure. NEP89 quenched the two films, and PET-MAD relaxed them, and then, with every mass set to 25 u, melted the middle of the stack at 5000 K, held it at 3200 K for 4.5 ps, cooled it to 1400 K in 9 ps and then to 100 K, and relaxed it. r²SCAN at 500 eV (PAW, Γ point, dipole correction) then relaxed it for up to 12 steps, towards 0.12 eV/Å. Atoms tagged 0 stayed where the potentials put them, and those tagged 2 moved as one body. The undoped stacks' and crystalline oxides' values were calculated beforehand in the DFT code, with the same PAW files. A threshold shift is the vacuum step of a blank, which is the same stack with a layer of HfO₂, less this stack's.", "check_against_measurements": "This method missed its check: for six elements, differences between mean shifts were 0.32 V off, where 0.25 was allowed and predicting no change gives 0.44. That supports a large change's direction, and not its size. The other quantities are unchecked. Measured with Al alone, in other stacks: +40 mV for each 10¹⁴/cm² (Suarez-Segovia et al., IEEE Electron Device Letters), and +0.12 V for 0.56 nm of its oxide (Zheng et al., IEEE Transactions on Electron Devices, 2022). No measured shift was compared for Ga.", "limits": "There is no silicon channel, gate metal or fixed charge, and the layer was put at the interface by hand. The potentials have no explicit long-range electrostatics. PET-MAD's energies favour large dipoles more than r²SCAN's do, so it probably exaggerates differences between layers. The slab's free faces can set its gap. The melt's height is fixed by an assumed volume for each oxide, which the added thickness mostly repeats.", "note": "This is one small glass. Its step scatters from glass to glass by 0.6 to 1.2 V, depending on the layer, so only the mean of many is a prediction. A state's shares are as the DFT code divides it among the atoms, and another division would give other shares.", "zero_of_the_shifts": "The blank only adds HfO₂ to HfO₂, which should shift nothing, yet its vacuum step lies 0.26 ± 0.05 V from that of the stack with no layer, for an unknown cause. So the zero of these shifts is unsure by about that much, and those from the blank were mostly more negative than the measured ones.", "threshold_shift_of_all_cells_V": {"mean": 0.173, "standard_error": 0.076, "cells": 128, "mean_from_the_stack_with_no_layer": 0.437}, "r2SCAN": {"vacuum_step_hafnia_less_silica_eV": -2.208, "slab_gap_eV": 3.965, "highest_filled_state_shares": {"O": 0.97, "Si": 0.03, "Hf": 0.0, "Ga": 0.0, "Al": 0.0}, "lowest_empty_state_shares": {"O": 0.4, "Si": 0.01, "Hf": 0.57, "Ga": 0.02, "Al": 0.01}, "threshold_shift_V": 0.869, "largest_force_left_eV_per_angstrom": 0.052, "dopants": {"Al": {"effective_coordination_number": 4.85, "oxygen_bond_angstrom": 1.847, "share_of_its_oxygens_on_Si": 0.22, "share_of_its_oxygens_on_Hf": 0.83}, "Ga": {"effective_coordination_number": 3.8, "oxygen_bond_angstrom": 1.837, "share_of_its_oxygens_on_Si": 0.5, "share_of_its_oxygens_on_Hf": 0.57}}, "Si_O_Si_bridges": 41, "oxygens_on_one_Si": 14, "O_O_bonds": 0}, "structure_from_the_learned_potentials": {"cell_angstrom": [10.5, 10.5, 29.0], "elements": "O Si O O O O Si O O O Si O O O Si O O Si O Si O Si O O O Si O Si Si O Si Si O O O O Si O O O O O Si O O O O O Si Si Si Si O O O O O O O O Si O O Si Si Si O O Si O Si O Hf O O O Hf Hf Hf O O O Hf Hf O O O Hf Hf O O Hf O O O O Hf O O Hf Hf Hf O O O O O O Hf O Hf O O O O O Hf O Hf Hf O Hf O Hf O O O O O O Hf O Hf O O O O O Hf Hf O O O O Ga O Al Al O O Ga O O Ga O Al O O O Ga O Al O O", "tags": "10101111011001011011101010001011110111000010000100101010010000010110110022222221112212211212111112211222112221112121212121212121221122121211121111111111111111111111", "positions_angstrom": [[1.706, 8.53, 15.266], [9.276, 6.598, 8.972], [1.282, 10.288, 10.619], [2.996, 5.014, 5.255], [9.207, 0.75, 10.616], [9.594, 9.08, 12.039], [8.599, 8.721, 13.307], [1.991, 2.419, 13.65], [1.563, 6.036, 6.986], [8.424, 6.106, 10.267], [2.452, 2.502, 15.191], [9.256, 2.443, 7.54], [2.486, 1.594, 8.979], [0.151, 0.701, 12.862], [8.118, 1.306, 7.428], [6.609, 1.28, 11.208], [6.137, 0.466, 15.83], [5.619, 5.34, 8.526], [3.828, 0.632, 11.231], [2.751, 0.329, 10.027], [8.919, 2.823, 16.722], [3.418, 9.474, 7.509], [4.402, 5.398, 12.427], [8.483, 7.932, 8.454], [5.458, 0.981, 13.348], [4.455, 5.193, 5.958], [5.246, 6.572, 5.596], [1.819, 4.564, 6.322], [0.575, 2.263, 12.911], [4.248, 5.209, 7.616], [5.109, 1.468, 11.805], [1.033, 3.874, 10.406], [0.91, 2.555, 11.34], [10.349, 4.796, 11.074], [0.328, 7.123, 8.918], [7.836, 10.117, 13.859], [10.348, 10.438, 11.465], [2.58, 4.429, 10.582], [0.644, 3.569, 8.827], [4.739, 2.2, 7.672], [10.146, 8.079, 6.544], [4.772, 8.794, 6.933], [8.692, 4.718, 11.111], [6.522, 4.073, 8.007], [7.016, 1.912, 6.394], [3.622, 9.763, 9.112], [6.17, 6.789, 8.054], [8.302, 3.254, 10.449], [5.922, 2.996, 6.916], [5.887, 7.631, 6.68], [7.894, 1.677, 10.31], [8.675, 8.676, 7.028], [3.311, 3.916, 15.147], [8.685, 10.321, 7.077], [7.757, 4.861, 12.42], [0.257, 4.085, 6.219], [2.465, 3.141, 6.844], [5.003, 5.775, 14.928], [2.119, 8.528, 7.362], [7.323, 1.287, 8.843], [10.026, 3.853, 7.673], [3.101, 0.407, 6.776], [5.366, 3.873, 5.656], [6.76, 0.768, 14.314], [0.922, 7.451, 7.425], [2.741, 7.946, 16.319], [5.084, 5.942, 17.595], [9.201, 5.213, 8.073], [4.139, 4.472, 11.123], [5.166, 5.134, 10.044], [3.167, 1.871, 7.524], [7.318, 8.254, 6.19], [9.753, 2.496, 22.215], [8.398, 9.5, 23.676], [3.148, 5.996, 23.686], [8.398, 5.996, 23.677], [9.766, 5.995, 22.209], [7.096, 4.243, 23.315], [9.766, 9.497, 22.207], [9.522, 6.182, 20.152], [1.53, 0.444, 17.931], [9.567, 0.475, 18.018], [1.851, 7.746, 23.316], [7.103, 7.746, 23.307], [0.304, 4.216, 18.421], [8.34, 0.76, 21.726], [5.948, 2.498, 23.744], [6.82, 5.978, 13.809], [7.97, 7.576, 19.575], [3.09, 4.238, 21.735], [7.077, 7.305, 15.534], [1.843, 0.748, 23.323], [5.453, 3.53, 17.02], [6.328, 8.294, 18.155], [2.239, 8.336, 17.819], [7.176, 3.307, 18.914], [8.361, 0.582, 19.667], [0.696, 2.496, 23.745], [5.619, 4.244, 21.931], [6.946, 2.253, 17.05], [2.506, 4.111, 19.704], [4.514, 5.996, 22.213], [0.37, 4.244, 21.932], [5.958, 6.001, 23.735], [8.288, 5.589, 17.839], [1.745, 2.264, 19.582], [3.102, 7.748, 21.731], [5.618, 0.75, 21.931], [4.501, 2.498, 22.222], [4.327, 3.078, 19.899], [2.842, 0.49, 19.489], [1.732, 9.347, 19.97], [5.959, 9.495, 23.737], [1.19, 2.64, 16.203], [5.628, 7.748, 21.919], [9.949, 3.106, 13.679], [7.096, 0.749, 23.314], [9.47, 2.415, 19.938], [4.513, 9.498, 22.215], [8.84, 6.656, 16.352], [3.139, 2.499, 23.704], [0.318, 9.354, 18.427], [8.34, 4.237, 21.727], [5.597, 4.596, 19.061], [0.706, 6.0, 23.74], [7.423, 2.215, 14.762], [3.147, 9.499, 23.687], [1.746, 6.134, 19.149], [0.37, 0.75, 21.932], [3.088, 0.76, 21.736], [2.979, 7.609, 19.679], [4.336, 0.187, 18.094], [1.845, 4.243, 23.322], [8.39, 2.498, 23.695], [1.778, 6.109, 13.505], [0.38, 7.747, 21.922], [4.147, 5.908, 20.106], [8.353, 7.748, 21.722], [0.292, 2.179, 17.898], [8.844, 4.444, 19.42], [9.62, 9.462, 20.078], [0.706, 9.494, 23.738], [0.285, 6.079, 16.18], [6.917, 5.86, 19.911], [0.763, 7.116, 14.553], [6.788, 0.769, 18.423], [8.821, 3.352, 14.952], [4.223, 4.815, 16.45], [2.926, 4.31, 17.76], [9.548, 7.901, 14.447], [4.384, 0.049, 16.275], [4.258, 8.607, 16.105], [9.315, 8.049, 17.856], [5.693, 7.41, 16.688], [7.438, 7.651, 12.942], [5.758, 9.792, 18.953], [7.114, 9.46, 20.108], [3.322, 1.216, 15.521], [4.339, 9.37, 20.082], [3.377, 5.432, 13.932], [8.21, 5.043, 15.019], [1.436, 5.426, 17.443], [4.669, 3.002, 11.569], [2.817, 6.318, 16.337]]}, "structure_after_r2SCAN": {"cell_angstrom": [10.5, 10.5, 29.0], "elements": "O Si O O O O Si O O O Si O O O Si O O Si O Si O Si O O O Si O Si Si O Si Si O O O O Si O O O O O Si O O O O O Si Si Si Si O O O O O O O O Si O O Si Si Si O O Si O Si O Hf O O O Hf Hf Hf O O O Hf Hf O O O Hf Hf O O Hf O O O O Hf O O Hf Hf Hf O O O O O O Hf O Hf O O O O O Hf O Hf Hf O Hf O Hf O O O O O O Hf O Hf O O O O O Hf Hf O O O O Ga O Al Al O O Ga O O Ga O Al O O O Ga O Al O O", "tags": "10101111011001011011101010001011110111000010000100101010010000010110110022222221112212211212111112211222112221112121212121212121221122121211121111111111111111111111", "positions_angstrom": [[1.864, 8.837, 15.141], [9.276, 6.598, 8.972], [1.345, 10.35, 10.635], [2.996, 5.014, 5.255], [9.268, 0.878, 10.611], [9.681, 9.222, 11.989], [8.684, 8.919, 13.248], [2.136, 2.596, 13.576], [1.563, 6.036, 6.986], [8.438, 6.139, 10.276], [2.61, 2.786, 15.1], [9.256, 2.443, 7.54], [2.486, 1.594, 8.979], [0.248, 0.829, 12.864], [8.118, 1.306, 7.428], [6.649, 1.381, 11.211], [6.332, 0.736, 15.79], [5.619, 5.34, 8.526], [3.906, 0.676, 11.215], [2.805, 0.357, 10.031], [9.087, 3.125, 16.62], [3.418, 9.474, 7.509], [4.411, 5.524, 12.332], [8.483, 7.932, 8.454], [5.534, 1.145, 13.357], [4.455, 5.193, 5.958], [5.246, 6.572, 5.596], [1.819, 4.564, 6.322], [0.706, 2.385, 12.879], [4.248, 5.209, 7.616], [5.148, 1.561, 11.799], [1.069, 3.93, 10.369], [1.003, 2.61, 11.297], [10.389, 4.838, 11.055], [0.328, 7.123, 8.918], [7.934, 10.32, 13.79], [10.426, 10.581, 11.452], [2.602, 4.508, 10.514], [0.644, 3.569, 8.827], [4.739, 2.2, 7.672], [10.146, 8.079, 6.544], [4.772, 8.794, 6.933], [8.734, 4.759, 11.108], [6.522, 4.073, 8.007], [7.016, 1.912, 6.394], [3.622, 9.763, 9.112], [6.17, 6.789, 8.054], [8.311, 3.323, 10.424], [5.922, 2.996, 6.916], [5.887, 7.631, 6.68], [7.922, 1.744, 10.287], [8.675, 8.676, 7.028], [3.455, 4.198, 15.05], [8.685, 10.321, 7.077], [7.847, 4.928, 12.447], [0.257, 4.085, 6.219], [2.465, 3.141, 6.844], [5.146, 6.033, 14.796], [2.119, 8.528, 7.362], [7.323, 1.287, 8.843], [10.026, 3.853, 7.673], [3.101, 0.407, 6.776], [5.366, 3.873, 5.656], [6.898, 1.004, 14.25], [0.922, 7.451, 7.425], [2.918, 8.261, 16.178], [5.253, 6.292, 17.467], [9.201, 5.213, 8.073], [4.143, 4.537, 11.097], [5.208, 5.141, 10.038], [3.167, 1.871, 7.524], [7.318, 8.254, 6.19], [10.011, 2.86, 22.084], [8.656, 9.864, 23.545], [3.405, 6.36, 23.554], [8.655, 6.359, 23.546], [10.024, 6.358, 22.077], [7.354, 4.607, 23.183], [10.023, 9.861, 22.076], [9.753, 6.53, 20.022], [1.743, 0.792, 17.83], [9.776, 0.799, 17.889], [2.109, 8.109, 23.184], [7.36, 8.11, 23.176], [0.504, 4.566, 18.299], [8.597, 1.124, 21.594], [6.206, 2.862, 23.612], [6.973, 6.172, 13.768], [8.191, 7.911, 19.454], [3.347, 4.602, 21.603], [7.243, 7.564, 15.443], [2.101, 1.112, 23.191], [5.66, 3.88, 16.886], [6.529, 8.642, 18.037], [2.457, 8.682, 17.681], [7.392, 3.666, 18.797], [8.59, 0.925, 19.54], [0.953, 2.86, 23.614], [5.876, 4.607, 21.799], [7.123, 2.584, 16.948], [2.744, 4.463, 19.585], [4.771, 6.36, 22.082], [0.628, 4.607, 21.801], [6.216, 6.365, 23.604], [8.433, 5.966, 17.773], [1.976, 2.622, 19.465], [3.36, 8.112, 21.6], [5.875, 1.114, 21.8], [4.759, 2.861, 22.091], [4.572, 3.454, 19.77], [3.063, 0.838, 19.371], [1.975, 9.685, 19.844], [6.217, 9.858, 23.606], [1.353, 2.974, 16.102], [5.886, 8.111, 21.788], [10.107, 3.282, 13.614], [7.354, 1.113, 23.183], [9.707, 2.756, 19.802], [4.771, 9.862, 22.084], [9.022, 6.98, 16.258], [3.397, 2.863, 23.572], [0.534, 9.692, 18.304], [8.598, 4.601, 21.595], [5.831, 4.973, 18.936], [0.964, 6.363, 23.608], [7.578, 2.459, 14.65], [3.405, 9.863, 23.556], [1.98, 6.491, 19.029], [0.627, 1.114, 21.8], [3.346, 1.124, 21.605], [3.215, 7.96, 19.546], [4.55, 0.523, 17.986], [2.102, 4.607, 23.19], [8.648, 2.862, 23.563], [1.881, 6.385, 13.418], [0.638, 8.11, 21.791], [4.378, 6.27, 19.985], [8.611, 8.112, 21.59], [0.494, 2.508, 17.805], [9.068, 4.79, 19.297], [9.875, 9.831, 19.96], [0.963, 9.857, 23.607], [0.462, 6.403, 16.096], [7.115, 6.231, 19.84], [0.903, 7.424, 14.451], [6.984, 1.134, 18.35], [8.975, 3.612, 14.849], [4.404, 5.13, 16.329], [3.131, 4.642, 17.642], [9.668, 8.167, 14.394], [4.567, 0.344, 16.172], [4.436, 8.921, 15.964], [9.524, 8.39, 17.744], [5.874, 7.761, 16.588], [7.559, 7.824, 12.863], [5.992, 10.142, 18.84], [7.358, 9.803, 19.984], [3.487, 1.525, 15.485], [4.585, 9.722, 19.966], [3.473, 5.702, 13.845], [8.406, 5.311, 14.97], [1.631, 5.759, 17.331], [4.652, 3.074, 11.579], [2.991, 6.635, 16.209]]}, "run_times": ["melt and quench of 2 cells with the learned potential PET-MAD, 64 runs (164 atoms): 2,013 to 5,082 s each on 4 vCPUs (AMD EPYC, Intel Xeon).", "r²SCAN relaxation, 128 runs (164 atoms): 107 to 628 s each on 16 vCPUs (AMD EPYC, Intel Xeon).", "HSE06 single point, 4 runs (164 atoms): 346 to 918 s each on 16 vCPUs (AMD EPYC, Intel Xeon)."]}